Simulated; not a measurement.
{"formula": "C10H8MnN6O4S2", "space_group": "P-1", "property": "refractive index and optical absorption", "method": {"name": "r²SCAN+rVV10 by independent particles, moved to HSE06's gap, without excitons, local fields, phonons or spin–orbit coupling", "program": "dft", "known_error": "We have no test on magnets, and in our tests on 54 other crystals with direct gaps over 1.2 eV, it missed the refractive index measured below the gap by 3% on average."}, "notes": ["In a magnet one shift for all transitions is crude, and those within an ion's own shell, which colour many such crystals, are missing. Local fields would lower the index and the absorption most for light polarised perpendicular to its layers. In our tests on four layered semiconductors, that index less the one within the layers was 0.2 to 0.6 too high, so a large birefringence may be half the real one, and a small one many times too small or of the wrong sign.", "The onsets share the error of HSE06's gap. In our tests on 44 magnetic insulators of 3d metals, HSE06 missed the measured gap, mostly an edge of absorption, by 0.7 eV on average, and was usually too wide.", "The remaining notes are on the crystal's structure and ground state.", "Without a U, the gap in r²SCAN+rVV10 of a compound with moments on an open d shell can be several times too narrow.", "r²SCAN+rVV10 can choose the wrong magnetic order, or give one to a crystal that really has none."], "values": {"refractive_index_at_long_wavelengths": 2.06, "electronic_permittivity": 4.31, "refractive_index_at_589_nm": 2.79, "refractive_index_at_589_nm_by_polarisation": {"at 30° from a": 1.98, "at 50° from b": 2.39, "at 30° from c": 4.0}, "birefringence_at_long_wavelengths": 0.595, "birefringence_at_589_nm": 2.015, "abbe_number": null, "onset_of_direct_absorption_at_1_per_μm_eV": 2.09, "onset_above_band_gap_eV": 0.07, "onset_of_direct_absorption_at_10_per_μm_eV": 2.15, "direct_absorption_at_589_nm_per_μm": 4.4, "efficiency_of_an_ideal_solar_cell_0.5_μm_thick_by_direct_absorption_percent": 20.0}, "structure": {"cell": {"a": 6.846, "b": 7.014, "c": 8.114, "alpha": 83.77, "beta": 67.2, "gamma": 75.21}, "sites": [["Mn", "1a", 0, 0, 0], ["C", "2i", 0.1562, 0.304, 0.6821], ["C", "2i", 0.1834, 0.9079, 0.5298], ["C", "2i", 0.1976, 0.0042, 0.3715], ["C", "2i", 0.3528, 0.5405, 0.9197], ["C", "2i", 0.4293, 0.3509, 0.9654], ["O", "2i", 0.0283, 0.177, 0.1865], ["O", "2i", 0.351, 0.8714, 0.9125], ["N", "2i", 0.0144, 0.0947, 0.3412], ["N", "2i", 0.0674, 0.2241, 0.8166], ["N", "2i", 0.4238, 0.6899, 0.9544], ["H", "2i", 0.2355, 0.5807, 0.8557], ["H", "2i", 0.3249, 0.8336, 0.5605], ["H", "2i", 0.3507, 0.0159, 0.266], ["H", "2i", 0.3739, 0.2279, 0.9445], ["S", "2i", 0.2802, 0.4119, 0.5006]], "relaxed_in": "r²SCAN+rVV10", "starting_structure": "a measured one from the Crystallography Open Database"}, "ground_state": {"method": "r²SCAN+rVV10", "program": "dft", "energy_above_hull_meV_per_atom": 455, "magnetic_order": "antiferromagnetic"}, "notes_on_the_results": {"notes": ["Every transition is moved up by 1.01 eV, which makes the least direct gap 2.09 eV, as in HSE06. The band gap in HSE06 is 2.02 eV, and without phonons nothing is absorbed between the two.", "The transition across r²SCAN+rVV10's least direct gap is weak: its Kane energy 2|p|²/m is 0.19 eV, as a mean over polarisations. The first transition at that point whose mean Kane energy is 1 eV or more lies 2.45 eV higher. But absorption is strong just above that gap, so the transition across the least direct gap doesn't describe the edge.", "Some polarisation reaches 1 per μm at 2.09 eV, and at 2.80 eV all of them do, a spread of 0.71 eV. The first polarisation lies at 29° from c and the last at 31° from a, 85° apart.", "Up to 9 eV, the mean ε₂, smoothed, has peaks of 3.5 at 2.8 eV, 4.2 at 4.6 eV, 3.6 at 5.9 eV and 4.7 at 6.8 eV.", "Light of 589 nm lies above the direct gap, so the index there is the real part of a complex one, which we haven't tested and which can change fast with the wavelength. The mean index doesn't rise from 656 nm to 486, where it is 2.35 and 2.18, so it has no Abbe number.", "The mean indices, the absorption, its onsets and the efficiency are from n and k averaged over the three principal polarisations, whose permittivities are the eigenvalues of the complex tensor. The electronic permittivity is the mean of those eigenvalues in the static limit, and so needn't be the mean index squared. At 589 nm the three polarisations have indices of 1.99, 2.39 and 4.00, and coefficients 4πk/λ of 0.07, 0.09 and 13 per μm. The onsets that are given for single polarisations are for linear ones, which needn't be these. Where the polarisations differ much, a real film or powder can be far from their mean, depending on its grains' size and orientation.", "Sunlight (AM1.5G) offers 14.1 mA/cm² above the band gap of 2.02 eV, of which a film 500 nm thick on a mirror, with no reflection at its front, absorbs 12.6 by direct transitions. With only the radiative loss of a perfect absorber with that gap, a film's efficiency would be 20.0%.", "The remaining notes are on the crystal's structure and ground state.", "Its volume ends 5% smaller than in the measured structure from which it began. The calculation leaves out thermal and zero-point expansion."]}, "run_times": {"this_property": ["HSE06 single point with band energies (62 atoms, 12 k-points, bands at 7 k-points, spin-polarised): 1.9 min on 32 vCPUs (AMD EPYC).", "r²SCAN+rVV10 single point with independent-particle optics, 2 runs (62 atoms, 60 k-points, spin-polarised): 2.7 min (1 k-point for the optics, 86 empty bands) and 78 min (170 empty bands) on 16 vCPUs (AMD EPYC).", "Together these used 23 vCPU-hours."]}}